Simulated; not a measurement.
{"formula": "Li2Ba2SbP", "space_group": "P-6m2", "property": "effective masses", "method": {"name": "r²SCAN+rVV10 without spin–orbit coupling or phonons, as the bare bands' conductivity masses, averaged over each edge's carriers at 300 K", "program": "The DFT code and BoltzTraP2 26.3.1", "known_error": "In our tests against HSE06 with spin–orbit coupling, r²SCAN's mean masses were 8% off for the electrons of 12 semiconductors and 13% off for the holes of nine, which were mostly too light."}, "notes": ["A carrier's mass is the harmonic mean over directions.", "The distance to the next band is the least at one k-point, among the states within 0.1 eV of the edge.", "Spin–orbit coupling on its heavy atoms can change the masses markedly.", "Spin–orbit coupling splits a degenerate valence top, and can make the holes' density-of-states mass lighter.", "The remaining notes are on the crystal's structure and ground state.", "Without spin–orbit coupling, a narrow gap in r²SCAN+rVV10 of a compound of Sb, Te, Hg or Tl can be too wide as well as too narrow.", "With spin–orbit coupling a gap in r²SCAN+rVV10 is usually too narrow, so it needn't be nearer the real one than the gap without."], "values": {"electron_mass_mₑ": 0.43, "electron_masses_by_direction_mₑ": {"in the ab plane": 0.35, "along c": 0.84}, "electron_density_of_states_mass_mₑ": 1.2, "effective_density_of_conduction_states_at_300_K_per_cm3": 3.2e+19, "conduction_bottom_at": "M", "distance_to_the_next_conduction_band_eV": 0.32, "hole_mass_mₑ": 0.47, "hole_masses_by_direction_mₑ": {"in the ab plane": 0.38, "along c": 0.9}, "hole_density_of_states_mass_mₑ": 0.74, "effective_density_of_valence_states_at_300_K_per_cm3": 1.6e+19, "valence_top_at": "Γ", "distance_to_the_next_valence_band_eV": 0.0}, "structure": {"cell": {"a": 4.709, "c": 8.895}, "sites": [["Li", "1a", 0, 0, 0], ["Li", "1d", "1/3", "2/3", 0.5], ["Ba", "2i", "2/3", "1/3", 0.2367], ["Sb", "1b", 0, 0, 0.5], ["P", "1c", "1/3", "2/3", 0]], "relaxed_in": "r²SCAN+rVV10", "starting_structure": "a calculated one from the Open Quantum Materials Database"}, "ground_state": {"method": "r²SCAN+rVV10", "program": "dft", "energy_above_hull_meV_per_atom": 27, "magnetic_order": "none"}, "notes_on_the_results": {"notes": ["Two bands meet at the valence top, to within 5 meV."]}, "run_times": {"this_property": ["r²SCAN+rVV10 single point with band energies, 3 runs (6 atoms, 75 k-points): from 12 s (bands at 36 k-points) to 19 s (bands at 121 k-points) on 4 vCPUs (Intel Xeon), summing to 44 s.", "r²SCAN+rVV10 single point with band energies, 3 runs (6 atoms, 75 k-points): from 7 s to 15 s (both of those: bands at 320 k-points) on 16 vCPUs (Intel Xeon), summing to 30 s.", "BoltzTraP2, band interpolation and Boltzmann transport (6 atoms, 5 bands, 417 irreducible k-points): 20 s on 4 vCPUs (AMD EPYC).", "Together these used 12 vCPU-minutes."]}}